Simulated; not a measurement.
{"formula": "C12H14AgN3O3S", "space_group": "Pc", "property": "band gap under pressure", "method": {"name": "r²SCAN+rVV10, from cells of slightly less and more volume with the shape and atoms relaxed, at 0 K", "program": "dft", "known_error": "In our tests of r²SCAN on nine mostly stiff crystals without moments, the gap's dE/d ln V was on average 1.0 eV from the measured one and its dE/dP 7 meV per GPa, though a soft crystal's error per GPa can be many times that."}, "notes": ["Its molecules, chains or layers are only weakly bound to one another, so the modulus, and any slope per GPa, is rough.", "The remaining notes are on the crystal's structure and ground state.", "r²SCAN+rVV10 puts Cu's and Ag's filled d levels too high, so such a compound's gap is typically 0.6 to 1.1 eV too narrow, and can close."], "values": {"gap_slope_with_pressure_meV_per_GPa": -69.7, "gap_slope_with_log_volume_eV": 1.23, "least_direct_gap_slope_with_log_volume_eV": 1.23, "hydrostatic_bulk_modulus_GPa": 17.7}, "structure": {"cell": {"a": 8.451, "b": 7.373, "c": 12.483, "beta": 124.88}, "sites": [["Ag", "2a", -0.0013, 0.0388, 0.0011], ["C", "2a", 0.268, 0.3189, 0.6356], ["C", "2a", 0.3046, 0.1721, 0.9394], ["C", "2a", 0.346, 0.3579, 0.9612], ["C", "2a", 0.3846, 0.1547, 0.7037], ["C", "2a", 0.3957, 0.1531, 0.2375], ["C", "2a", 0.4572, 0.0472, 1.0005], ["C", "2a", 0.5351, 0.417, 0.0371], ["C", "2a", 0.5844, 0.1594, 0.7919], ["C", "2a", 0.596, 0.1488, 0.3241], ["C", "2a", 0.6463, 0.1076, 0.0771], ["C", "2a", 0.6865, 0.2928, 0.0938], ["C", "2a", 0.7122, 0.3141, 0.3899], ["O", "2a", 0.0462, 0.2627, 0.2922], ["O", "2a", 0.9177, 0.436, 0.7027], ["O", "2a", 0.9773, 0.3496, 0.0809], ["N", "2a", 0.1142, 0.1146, 0.8634], ["N", "2a", 0.2915, 0.0042, 0.1785], ["N", "2a", 0.6883, 0.0106, 0.8516], ["H", "2a", 0.0229, 0.2114, 0.7998], ["H", "2a", 0.0921, -0.0116, 0.8235], ["H", "2a", 0.1883, 0.3028, 0.5296], ["H", "2a", 0.2282, 0.4544, 0.9167], ["H", "2a", 0.1618, 0.3414, 0.6578], ["H", "2a", 0.3584, 0.4391, 0.6636], ["H", "2a", 0.3154, 0.2782, 0.2157], ["H", "2a", 0.425, 0.0969, 0.4856], ["H", "2a", 0.5675, 0.4393, 0.553], ["H", "2a", 0.6633, 0.286, 0.8165], ["H", "2a", 0.6202, 0.4328, 0.3638], ["H", "2a", 0.8137, 0.3383, 0.3636], ["H", "2a", 0.7636, 0.01, 0.1224], ["H", "2a", 0.7973, 0.2992, 0.4961], ["S", "2a", 0.9254, 0.373, 0.1742]], "relaxed_in": "r²SCAN+rVV10", "starting_structure": "a measured one from the Crystallography Open Database"}, "ground_state": {"method": "r²SCAN+rVV10", "program": "dft", "energy_above_hull_meV_per_atom": 204, "band_gap_eV": 1.85, "magnetic_order": "none"}, "notes_on_the_results": {"notes": ["With 2% less and more volume (steps of 0.02 in ln V), and the shape and atoms relaxed, the pressure changes by +0.38 and −0.33 GPa, which is a bulk modulus of 17.7 GPa. Each 1% of volume changes a by 0.39%, b by 0.30% and c by 0.59%, and the angles too.", "The r²SCAN+rVV10 gap changes by −26 meV when squeezed and by +23 meV when stretched, so dE/d ln V is 1.23 eV and dE/dP is −69.7 meV per GPa.", "The gap stays direct, so the least direct gap has nearly the same slope.", "The remaining notes are on the crystal's structure and ground state.", "Its volume ends 6% smaller than in the measured structure from which it began. The calculation leaves out thermal and zero-point expansion."]}, "run_times": {"this_property": ["r²SCAN+rVV10 relaxation in a fixed cell, 9 runs (68 atoms, 75 k-points): from 45 s (1 step) to 2.6 min (8 steps) on 16 vCPUs (AMD EPYC), summing to 17 min.", "r²SCAN+rVV10 single point with band energies, 3 runs (68 atoms, 18 k-points): from 31 s (bands at 39 k-points) to 41 s (bands at 48 k-points) on 16 vCPUs (AMD EPYC), summing to 1.7 min.", "Together these used 4.9 vCPU-hours."]}}